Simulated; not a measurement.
{"formula": "BaNd2In2O7", "space_group": "P4_2/mnm", "property": "refractive index and optical absorption", "method": {"name": "r²SCAN by independent particles, moved to HSE06's gap, without excitons, local fields, phonons or spin–orbit coupling", "program": "our DFT code", "known_error": "We have no test with 4f electrons held in the core, and in our tests on 54 other crystals with direct gaps over 1.2 eV, it missed the refractive index measured below the gap by 3% on average."}, "notes": ["The 4f electrons of Nd are held in the core, so every transition from or to them is missing, and the real crystal can absorb light below these onsets.", "Spin–orbit coupling, which is left out, may lower the onsets.", "The remaining notes are on the crystal's structure and ground state.", "Nd is calculated as trivalent, with its 4f electrons held in the core, so their moment and levels are left out. Its PAW file is pslibrary's, regenerated with an added f projector that was set by agreement with VASP.", "The gap in r²SCAN is usually too narrow, but the 4f levels that are left out, above all Pr's and Tb's, can really lie inside a wide gap, and make the real one narrower still."], "values": {"refractive_index_at_long_wavelengths": 2.01, "electronic_permittivity": 4.03, "refractive_index_at_589_nm": 2.05, "refractive_index_at_589_nm_by_polarisation": {"across c": 2.04, "along c": 2.06}, "birefringence_at_long_wavelengths": 0.015, "birefringence_at_589_nm": 0.016, "abbe_number": 34, "onset_of_direct_absorption_at_1_per_μm_eV": 4.59, "onset_above_band_gap_eV": 0.56, "onset_of_direct_absorption_at_10_per_μm_eV": 5.27, "direct_absorption_at_589_nm_per_μm": 0, "efficiency_of_an_ideal_solar_cell_0.5_μm_thick_by_direct_absorption_percent": 0.0}, "structure": {"cell": {"a": 5.913, "c": 20.53}, "sites": [["Ba", "4f", 0.2402, 0.2402, 0], ["Nd", "8j", 0.2219, 0.2219, 0.1852], ["In", "8j", 0.2411, 0.2411, 0.397], ["O", "4e", 0, 0, 0.0916], ["O", "4e", 0, 0, 0.3641], ["O", "4g", 0.2971, 0.7029, 0], ["O", "8h", 0, 0.5, 0.1169], ["O", "8j", 0.3194, 0.3194, 0.2887]], "relaxed_in": "r²SCAN", "starting_structure": "a calculated one from the Materials Project"}, "ground_state": {"method": "r²SCAN", "program": "our DFT code", "energy_above_hull_meV_per_atom": 0, "magnetic_order_without_4f_moments": "none"}, "notes_on_the_results": {"notes": ["Every transition is moved up by 0.83 eV, which makes the least direct gap 4.03 eV, as in HSE06. That is also its band gap.", "The transition across r²SCAN's least direct gap, at Γ, is forbidden or nearly so: its Kane energy 2|p|²/m is under 0.01 eV. The first transition at that point whose mean Kane energy is 1 eV or more lies 0.56 eV higher.", "Direct absorption that is under 1 per μm, but can still matter in a thick piece, begins at the least direct gap of 4.03 eV.", "The polarisations' onsets lie close together: their spread, from where one reaches 1 per μm to where all do, is 0.04 eV.", "Up to 11 eV, the mean ε₂, smoothed by 0.1 eV, has peaks of 6.2 at 7.3 eV and 5.3 at 9.5 eV.", "The onsets share the error of HSE06's gap. In our tests on crystals other than halides to which it gave 4 to 6 eV, HSE06 missed 14 measured band gaps by 0.4 eV on average, nearly always too narrow, and 28 edges of absorption by as much, either way."]}, "run_times": {"this_property": ["Our DFT code, HSE06 single point with band energies (48 atoms, 16 k-points, bands at 3 k-points): 3.7 min on 32 vCPUs (AMD EPYC).", "Our DFT code, r²SCAN single point with independent-particle optics (48 atoms, 32 k-points, 16-point k-mesh for the optics, 410 bands, k·p interpolation between the k-points): 3.7 min on 4 vCPUs (AMD EPYC).", "Our DFT code, r²SCAN single point with independent-particle optics (48 atoms, 32 k-points, 1 k-point for the optics, 137 empty bands): 37 s on 16 vCPUs (AMD EPYC).", "Together these used 2.4 vCPU-hours."]}}